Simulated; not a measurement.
{"formula": "Sr2CoTiO6", "space_group": "Fm-3m", "property": "electric field gradients and quadrupole couplings", "method": {"name": "r²SCAN+U (U = 2.3 eV on Co and 1.4 eV on Ti)", "program": "dft", "known_error": "In our tests on 74 crystals, none a known magnet or with a U, 83 quadrupole couplings lay typically 10% from the measured ones, but small ones can be far off, and in four salts with nearly degenerate d orbitals Fe's Mössbauer splittings were mostly 1.6 to 3 times too large."}, "notes": ["The gradients are for atoms at rest. Vzz is the tensor's principal value of largest size. A coupling is the size of eQVzz/h, for the isotope's tabulated quadrupole moment Q (Stone, IAEA, INDC(NDS)-0833, 2021).", "The gradients are those of the magnetic state, whose order, uneven filling of the orbitals or slight distortion can give a site a gradient or an asymmetry that the structure's symmetry forbids. Where it makes a site's atoms differ, the largest is given. An NQR line leaves out the hyperfine field of that order, which would split it.", "The remaining notes are on the crystal's structure and ground state.", "In our tests on oxides, the gap in r²SCAN with a U missed measured ones by 0.5 eV on average, and was about as often too wide as too narrow.", "r²SCAN+U can choose the wrong magnetic order, or give one to a crystal that really has none."], "caution": "The crystal's structure or ground state is in some doubt; see the notes after the results.", "structure": {"cell": {"a": 7.657}, "sites": [["Sr", "8c", 0.25, 0.25, 0.25], ["Co", "4a", 0, 0, 0], ["Ti", "4b", 0.5, 0.5, 0.5], ["O", "24e", 0.2455, 0, 0]], "relaxed_in": "r²SCAN+U (U = 2.3 eV on Co and 1.4 eV on Ti)", "starting_structure": "a calculated one from the Alexandria database"}, "values": {"sites": {"Sr": {"Vzz_1e21_V_per_m2": 0.46, "asymmetry": 0.01, "isotope": "87Sr", "quadrupole_coupling_size_MHz": 3.4, "highest_NQR_line_MHz": 0.566}, "Co": {"Vzz_1e21_V_per_m2": 13.2, "asymmetry": 0.01, "isotope": "59Co", "quadrupole_coupling_size_MHz": 134, "highest_NQR_line_MHz": 28.6}, "Ti": {"Vzz_1e21_V_per_m2": 0.015, "asymmetry": 0.12, "isotope": "49Ti", "quadrupole_coupling_size_MHz": 0.089, "highest_NQR_line_MHz": 0.019}, "O": {"Vzz_1e21_V_per_m2": 10.3, "asymmetry": 0.15, "Vzz_axis": "along ⟨100⟩ (along its bonds to Co and Ti)", "isotope": "17O", "quadrupole_coupling_size_MHz": 6.38, "highest_NQR_line_MHz": 1.9}}}, "ground_state": {"method": "r²SCAN+U", "program": "dft", "energy_above_hull_meV_per_atom": 39, "magnetic_order": "antiferromagnetic"}, "notes_on_the_results": {"notes": ["By Löwdin's projections, O's p orbital along the axis of Vzz holds 1.49 electrons, and the two across it 1.73 each on average. These counts move charge from anions to cations, so they compare only between sites with like neighbours, and to about 0.03 electron. In our tests such counts followed large changes of a gradient, but not always those of about 10%.", "The remaining notes are on the crystal's structure and ground state.", "The electrons with a U may settle in several states, and this is the lowest that a search found in this cell."]}, "run_times": {"this_property": ["r²SCAN+U single point with electric field gradients (20 atoms, 256 k-points, spin-polarised): 33 s on 16 vCPUs (AMD EPYC).", "r²SCAN+U single point (20 atoms, 256 k-points, spin-polarised): 33 s on 16 vCPUs (AMD EPYC).", "Together these used 18 vCPU-minutes."]}}